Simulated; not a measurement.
{"formula": "Gd5V2O12", "space_group": "C2", "property": "effective masses", "method": {"name": "r²SCAN+U without spin–orbit coupling or phonons, as the bare bands' conductivity masses, averaged over each edge's carriers at 300 K", "program": "The DFT code and BoltzTraP2 26.3.1"}, "notes": ["A carrier's mass is the harmonic mean over directions.", "The distance to the next band is the least at one k-point, among the states within 0.1 eV of the edge.", "A density-of-states mass is that of one band with both spins which would hold as many carriers.", "Spin–orbit coupling on its heavy atoms can change the masses markedly.", "The moments are held in their order, which a real crystal may have lost at 300 K. Another order, even of nearly the same energy, can halve or double a heavy mass.", "Values are capped at 50 mₑ. A heavier mass is only rough, and the interpolation's noise can make it far too light.", "These masses can depend strongly on the U, and with the same U two codes differed by a quarter in one of our tests. Real carriers in such a crystal may hop as small polarons, which are left out.", "Coordinates of k are in the reciprocal axes of the conventional cell.", "The remaining notes are on the crystal's structure and ground state.", "In our tests on oxides, the gap in r²SCAN with a U missed measured ones by 0.5 eV on average, and was about as often too wide as too narrow.", "r²SCAN+U can choose the wrong magnetic order, or give one to a crystal that really has none."], "caution": "Some of these results are doubtful; see the notes after them.", "structure": {"cell": {"a": 12.257, "b": 5.861, "c": 7.372, "beta": 107.47}, "sites": [["Gd", "2a", 0, 0, 0], ["Gd", "4c", 0.1906, 0.5014, 0.3321], ["Gd", "4c", 0.1925, 0.5026, 0.8575], ["V", "2b", 0, 0.2664, 0.5], ["V", "2b", 0, 0.793, 0.5], ["O", "4c", 0.0003, 0.5059, 0.3245], ["O", "4c", 0.0011, 0.9885, 0.6803], ["O", "4c", 0.1535, 0.251, 0.0773], ["O", "4c", 0.1544, 0.7509, 0.078], ["O", "4c", 0.1563, 0.7408, 0.577], ["O", "4c", 0.1563, 0.2549, 0.5768]], "relaxed_in": "r²SCAN+U (U = 1 eV on V)", "starting_structure": "a guess, made by putting other elements into another crystal's structure, and relaxing or resizing it with learned potentials"}, "values": {"electron_mass_mₑ": 7.8, "electron_masses_by_direction_mₑ": {"along b": 2.9, "at 26° from c": 40, "at 26° from the normal to the bc plane": "over 50"}, "electron_density_of_states_mass_mₑ": 6.9, "effective_density_of_conduction_states_at_300_K_per_cm3": 4.5e+20, "conduction_bottom_at": "Γ", "distance_to_the_next_conduction_band_of_its_spin_eV": 0.01, "distance_to_the_conduction_bottom_of_the_other_spin_eV": 0.1, "hole_mass_mₑ": 3.4, "hole_masses_by_direction_mₑ": {"along c": 2.0, "along b": 2.5, "normal to the bc plane": "over 50"}, "hole_density_of_states_mass_mₑ": 3.9, "effective_density_of_valence_states_at_300_K_per_cm3": 1.9e+20, "valence_top_at": "zone-boundary point k = (0.5, 0.5, −0.5)", "distance_to_the_next_valence_band_of_its_spin_eV": 1.0, "distance_to_the_valence_top_of_the_other_spin_eV": 1.03}, "ground_state": {"method": "r²SCAN+U", "program": "dft", "energy_above_hull_meV_per_atom": 8, "magnetic_order": "ferrimagnetic", "kind_of_order_is_decided_in_this_method": false}, "notes_on_the_results": {"notes": ["Electrons, whose edge lies at Γ: 2.89 mₑ along b, 40.5 at 26° from c and 63 at 26° from the normal to the bc plane, with a harmonic mean of 7.75. Their density-of-states mass, that of one band with both spins which would hold as many carriers as all their valleys do, is 6.88 mₑ. At the edge's own wavevector, the next band of its spin lies 0.23 eV higher. Among the states within 0.1 eV of the edge, that vertical distance falls to about 0.01 eV. The other spin's edge lies about 0.10 eV higher.", "Holes, whose edge lies at the zone-boundary point k = (0.5, 0.5, −0.5): 2.05 mₑ along c, 2.46 along b and 7900 normal to the bc plane, with a harmonic mean of 3.35. Their density-of-states mass, that of one band with both spins which would hold as many carriers as all their valleys do, is 3.86 mₑ. At the edge's own wavevector, the next band of its spin lies 1.05 eV lower. Among the states within 0.1 eV of the edge, that vertical distance falls to about 1.00 eV. The other spin's edge lies about 1.03 eV lower.", "The gap of these bands, 1.33 eV, is well under HSE06's, 2.74, but HSE06 can overstate the gaps of such compounds, so either may be the nearer.", "The remaining notes are on the crystal's structure and ground state.", "The magnetic order is undecided, since the lowest states are too close to rank with confidence."], "on_the_method": {"known_error": "We have no test on magnets or on bands as narrow as its electrons' and holes', whose masses depend strongly on the functional and the U, and whose real carriers often hop as small polarons."}}, "run_times": {"this_property": ["r²SCAN+U single point with band energies, 5 runs (19 atoms, 180 k-points, spin-polarised): from 35 s (bands at 1 k-point) to 1.9 min (bands at 320 k-points) on 16 vCPUs (AMD EPYC), summing to 6.8 min.", "BoltzTraP2, band interpolation and Boltzmann transport (19 atoms, 8 bands, 322 irreducible k-points): 4 s on 4 vCPUs (Intel Xeon).", "Together these used 1.8 vCPU-hours."]}}